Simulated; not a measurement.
{"material": "amorphous SiO₂/largely crystalline HfO₂ with an oxide layer of 75% Ag and 25% Sr", "family": "dipole layers between amorphous silica and largely crystalline hafnia", "design": {"dopant": "Ag", "codopant": "Sr", "share": 25}, "added_cations_1e14_per_cm2": {"Ag": 5.44, "Sr": 1.81}, "method": "Learned potentials made this structure. NEP89 quenched the two films, and PET-MAD relaxed them, and then, with every mass set to 25 u, melted the middle of the stack at 5000 K, held it at 3200 K for 4.5 ps, cooled it to 1400 K in 9 ps and then to 100 K, and relaxed it. r²SCAN at 500 eV (PAW, Γ point, dipole correction) then relaxed it for up to 12 steps, towards 0.12 eV/Å. Atoms tagged 0 stayed where the potentials put them, and those tagged 2 moved as one body. The undoped stacks' and crystalline oxides' values were calculated beforehand in the DFT code, with the same PAW files. A threshold shift is the vacuum step of a blank, which is the same stack with a layer of HfO₂, less this stack's.", "check_against_measurements": "This method missed its check: for six elements, differences between mean shifts were 0.32 V off, where 0.25 was allowed and predicting no change gives 0.44. That supports a large change's direction, and not its size. The other quantities are unchecked. No measured shift was compared for Ag. Measured with Sr alone, in other stacks: the most negative of five caps of unknown dose (Kirsch et al., Applied Physics Letters, 2008), whose shifts were 0.25 to 0.6 V in size (Sivasubramani et al., VLSI Symposium 2007).", "limits": "There is no silicon channel, gate metal or fixed charge, and the layer was put at the interface by hand. The potentials have no explicit long-range electrostatics. PET-MAD's energies favour large dipoles more than r²SCAN's do, so it probably exaggerates differences between layers. The slab's free faces can set its gap. The melt's height is fixed by an assumed volume for each oxide, which the added thickness mostly repeats.", "note": "This is one small glass. Its step scatters from glass to glass by 0.6 to 1.2 V, depending on the layer, so only the mean of many is a prediction. A state's shares are as the DFT code divides it among the atoms, and another division would give other shares.", "zero_of_the_shifts": "The blank only adds HfO₂ to HfO₂, which should shift nothing, yet its vacuum step lies 0.26 ± 0.05 V from that of the stack with no layer, for an unknown cause. So the zero of these shifts is unsure by about that much, and those from the blank were mostly more negative than the measured ones.", "threshold_shift_of_all_cells_V": {"mean": -1.051, "standard_error": 0.075, "cells": 123, "mean_from_the_stack_with_no_layer": -0.787}, "r2SCAN": {"vacuum_step_hafnia_less_silica_eV": 0.468, "slab_gap_eV": 2.341, "highest_filled_state_shares": {"O": 0.96, "Si": 0.0, "Hf": 0.04, "Ag": 0.0, "Sr": 0.0}, "lowest_empty_state_shares": {"O": 0.41, "Si": 0.05, "Hf": 0.02, "Ag": 0.5, "Sr": 0.01}, "threshold_shift_V": -2.412, "largest_force_left_eV_per_angstrom": 0.482, "dopants": {"Ag": {"effective_coordination_number": 2.43, "oxygen_bond_angstrom": 2.267, "share_of_its_oxygens_on_Si": 0.53, "share_of_its_oxygens_on_Hf": 0.67}, "Sr": {"effective_coordination_number": 5.81, "oxygen_bond_angstrom": 2.544, "share_of_its_oxygens_on_Si": 0.5, "share_of_its_oxygens_on_Hf": 0.67}}, "Si_O_Si_bridges": 43, "oxygens_on_one_Si": 10, "O_O_bonds": 0}, "structure_from_the_learned_potentials": {"cell_angstrom": [10.5, 10.5, 29.0], "elements": "O O O O O Si Si O Si Si Si Si O O O O O O Si O O O Si O Si Si O Si Si O O O O O O Si O O O O Si O O O O Si Si Si O O O Si Si Si O O O O O O O Si O O O Si O O Si Si O O Hf Hf O Hf Hf O Hf O O O O O Hf O O O O Hf O O Hf Hf Hf Hf Hf O Hf O O Hf Hf O O O O O O O O Hf O O Hf O Hf O O O O O Hf O O Hf O O O O O Hf O O O O Hf O Hf O O O Hf O Ag Ag Ag Ag O O O O Ag Ag Sr Sr O", "tags": "1110001010101101001111000100110001011100111010110101001111011100011100002121211222111211111221211111222121112222222222212111111221222111211212221111111111111", "positions_angstrom": [[7.561, 0.563, 10.037], [1.671, 7.428, 10.292], [4.024, 8.749, 13.25], [3.056, 2.138, 5.414], [9.836, 2.84, 7.707], [6.588, 8.017, 8.664], [9.294, 6.648, 12.247], [6.633, 6.939, 7.46], [2.908, 8.222, 9.538], [5.746, 5.693, 6.972], [5.665, 3.148, 11.352], [9.728, 3.36, 6.153], [9.676, 9.64, 10.549], [3.64, 0.608, 12.017], [7.892, 8.933, 8.509], [3.371, 1.996, 14.324], [4.562, 0.267, 6.582], [6.863, 2.815, 7.647], [6.365, 6.164, 11.389], [9.832, 3.173, 11.569], [6.633, 2.043, 12.071], [6.463, 7.184, 10.09], [1.737, 2.535, 6.248], [1.404, 1.349, 7.324], [3.181, 6.99, 6.827], [0.837, 6.018, 10.164], [0.522, 5.616, 8.656], [4.098, 9.515, 7.448], [9.685, 9.687, 12.221], [9.0, 2.102, 16.712], [2.936, 9.624, 8.6], [5.341, 8.984, 8.337], [10.031, 4.957, 6.278], [0.422, 10.224, 13.034], [1.696, 6.51, 6.426], [0.812, 3.091, 10.981], [3.868, 8.678, 10.745], [4.982, 10.206, 15.234], [3.284, 7.019, 8.462], [5.412, 4.876, 8.333], [3.26, 2.028, 12.734], [0.72, 2.02, 9.713], [6.418, 4.543, 10.97], [1.871, 3.975, 7.016], [1.778, 2.457, 12.167], [6.883, 3.196, 6.052], [3.969, 9.035, 14.844], [0.034, 5.444, 14.793], [3.531, 8.483, 6.325], [0.148, 4.31, 17.637], [0.426, 2.668, 5.292], [4.336, 9.644, 11.948], [5.512, 3.273, 8.447], [0.095, 1.511, 8.28], [9.878, 6.357, 10.773], [9.292, 8.193, 12.672], [1.458, 4.616, 10.753], [7.744, 6.242, 12.252], [6.562, 4.777, 5.923], [5.939, 9.95, 11.817], [8.37, 0.213, 12.531], [8.668, 10.076, 9.35], [9.449, 0.382, 8.182], [4.343, 6.039, 6.247], [8.344, 2.953, 5.445], [7.089, 0.558, 11.587], [5.39, 2.57, 9.874], [5.16, 6.286, 12.414], [0.892, 5.282, 7.118], [4.426, 1.811, 6.205], [4.299, 2.592, 7.628], [5.72, 2.302, 5.357], [7.25, 1.892, 23.278], [3.346, 1.01, 16.123], [1.997, 0.748, 23.697], [8.55, 4.044, 16.278], [3.749, 1.898, 23.277], [5.382, 4.393, 19.991], [8.797, 0.648, 18.573], [1.994, 6.002, 23.705], [0.247, 3.152, 21.699], [8.997, 8.441, 23.647], [4.939, 7.163, 19.411], [7.215, 3.493, 14.971], [3.802, 8.776, 19.5], [5.502, 0.748, 23.701], [9.262, 9.721, 19.863], [2.05, 4.777, 20.032], [10.494, 10.353, 17.652], [7.181, 3.672, 19.564], [9.099, 10.007, 15.16], [0.244, 5.677, 21.89], [3.745, 7.152, 23.275], [0.46, 9.836, 15.704], [8.998, 9.809, 22.168], [5.673, 0.443, 18.274], [0.406, 8.773, 19.062], [1.103, 1.254, 15.707], [0.541, 2.334, 17.427], [10.113, 2.031, 19.12], [8.995, 6.0, 23.708], [0.246, 1.894, 23.278], [5.498, 9.813, 22.172], [5.359, 9.978, 20.02], [5.497, 6.004, 23.704], [2.474, 7.26, 18.725], [8.905, 4.518, 20.096], [1.979, 9.609, 20.001], [7.25, 0.426, 21.88], [5.496, 3.19, 23.652], [8.998, 3.186, 23.66], [1.996, 9.815, 22.169], [1.994, 8.443, 23.641], [0.246, 8.403, 21.688], [7.248, 7.149, 23.277], [0.246, 0.43, 21.882], [8.997, 4.559, 22.186], [7.256, 3.149, 21.699], [5.493, 8.444, 23.647], [2.536, 9.727, 15.221], [3.748, 8.404, 21.689], [9.265, 5.963, 15.696], [0.15, 5.146, 19.432], [10.19, 6.949, 19.066], [7.334, 4.462, 17.771], [3.832, 5.591, 19.326], [10.252, 5.838, 13.243], [7.252, 8.398, 21.691], [3.746, 5.676, 21.892], [3.92, 9.962, 17.792], [3.75, 0.43, 21.885], [5.497, 4.564, 22.182], [1.999, 3.189, 23.652], [7.074, 1.745, 19.151], [7.272, 10.233, 17.463], [2.504, 1.999, 17.734], [0.245, 7.151, 23.274], [3.998, 7.616, 15.624], [2.499, 6.873, 16.679], [8.996, 0.743, 23.698], [0.946, 8.201, 16.878], [7.249, 5.676, 21.891], [1.994, 4.562, 22.181], [3.749, 3.152, 21.695], [3.137, 2.213, 19.775], [3.22, 6.078, 13.438], [8.666, 7.998, 15.668], [8.516, 3.623, 9.822], [10.368, 3.859, 15.023], [1.538, 5.985, 15.106], [3.547, 5.27, 17.386], [5.12, 1.78, 16.855], [5.154, 4.009, 16.551], [6.039, 4.963, 14.01], [7.086, 0.914, 15.242], [10.16, 1.952, 13.676], [4.293, 3.211, 12.19]]}, "structure_after_r2SCAN": {"cell_angstrom": [10.5, 10.5, 29.0], "elements": "O O O O O Si Si O Si Si Si Si O O O O O O Si O O O Si O Si Si O Si Si O O O O O O Si O O O O Si O O O O Si Si Si O O O Si Si Si O O O O O O O Si O O O Si O O Si Si O O Hf Hf O Hf Hf O Hf O O O O O Hf O O O O Hf O O Hf Hf Hf Hf Hf O Hf O O Hf Hf O O O O O O O O Hf O O Hf O Hf O O O O O Hf O O Hf O O O O O Hf O O O O Hf O Hf O O O Hf O Ag Ag Ag Ag O O O O Ag Ag Sr Sr O", "tags": "1110001010101101001111000100110001011100111010110101001111011100011100002121211222111211111221211111222121112222222222212111111221222111211212221111111111111", "positions_angstrom": [[7.513, 0.562, 10.028], [1.645, 7.446, 10.266], [3.82, 9.036, 13.35], [3.056, 2.138, 5.414], [9.836, 2.84, 7.707], [6.588, 8.017, 8.664], [9.356, 6.73, 12.262], [6.633, 6.939, 7.46], [2.898, 8.235, 9.553], [5.746, 5.693, 6.972], [5.71, 3.224, 11.406], [9.728, 3.36, 6.153], [9.634, 9.594, 10.492], [3.625, 0.777, 11.972], [7.892, 8.933, 8.509], [3.225, 2.191, 14.313], [4.562, 0.267, 6.582], [6.863, 2.815, 7.647], [6.384, 6.282, 11.462], [9.793, 3.189, 11.564], [6.65, 2.063, 12.077], [6.452, 7.203, 10.085], [1.737, 2.535, 6.248], [1.404, 1.349, 7.324], [3.181, 6.99, 6.827], [0.801, 6.046, 10.162], [0.522, 5.616, 8.656], [4.098, 9.515, 7.448], [9.73, 9.78, 12.142], [8.88, 2.615, 16.864], [2.936, 9.624, 8.6], [5.341, 8.984, 8.337], [10.031, 4.957, 6.278], [0.439, 10.572, 12.722], [1.696, 6.51, 6.426], [0.772, 3.125, 10.971], [3.775, 8.752, 10.804], [4.813, 10.565, 15.298], [3.284, 7.019, 8.462], [5.412, 4.876, 8.333], [3.234, 2.174, 12.726], [0.703, 2.045, 9.705], [6.481, 4.634, 11.118], [1.871, 3.975, 7.016], [1.772, 2.588, 12.145], [6.883, 3.196, 6.052], [3.763, 9.416, 14.943], [0.017, 5.614, 14.796], [3.531, 8.483, 6.325], [-0.078, 5.095, 17.7], [0.426, 2.668, 5.292], [4.231, 9.775, 11.98], [5.512, 3.273, 8.447], [0.095, 1.511, 8.28], [9.835, 6.396, 10.749], [9.617, 8.253, 12.711], [1.406, 4.649, 10.737], [7.761, 6.516, 12.294], [6.562, 4.777, 5.923], [5.844, 9.998, 11.82], [8.301, 0.1, 12.498], [8.634, 10.094, 9.338], [9.449, 0.382, 8.182], [4.343, 6.039, 6.247], [8.344, 2.953, 5.445], [7.047, 0.548, 11.59], [5.433, 2.672, 9.911], [5.13, 6.471, 12.417], [0.892, 5.282, 7.118], [4.426, 1.811, 6.205], [4.299, 2.592, 7.628], [5.72, 2.302, 5.357], [6.834, 2.768, 23.455], [3.203, 1.434, 16.254], [1.581, 1.624, 23.875], [8.31, 4.496, 16.329], [3.333, 2.774, 23.455], [5.028, 5.2, 20.127], [8.698, 1.432, 18.624], [1.578, 6.878, 23.883], [-0.17, 4.028, 21.876], [8.581, 9.317, 23.824], [4.572, 7.978, 19.75], [7.129, 3.784, 14.984], [3.429, 9.573, 19.63], [5.086, 1.624, 23.878], [8.8, 10.636, 20.174], [1.672, 5.608, 20.21], [10.12, 10.496, 17.961], [6.806, 4.419, 19.7], [9.107, 10.497, 15.149], [-0.172, 6.553, 22.068], [3.328, 8.028, 23.453], [0.269, 10.191, 16.089], [8.581, 10.685, 22.346], [5.544, 1.137, 18.444], [-0.134, 9.454, 19.729], [1.013, 1.618, 16.008], [0.536, 3.164, 17.309], [10.256, 2.654, 19.038], [8.578, 6.876, 23.886], [-0.17, 2.77, 23.456], [5.082, 10.689, 22.35], [4.948, 10.828, 20.187], [5.08, 6.88, 23.882], [2.249, 8.056, 18.641], [8.507, 5.26, 20.232], [1.598, 10.341, 20.195], [6.833, 1.302, 22.058], [5.08, 4.066, 23.83], [8.582, 4.062, 23.838], [1.58, 10.691, 22.346], [1.578, 9.319, 23.818], [-0.17, 9.279, 21.866], [6.831, 8.025, 23.455], [-0.17, 1.306, 22.06], [8.58, 5.435, 22.363], [6.84, 4.025, 21.877], [5.077, 9.32, 23.824], [2.349, 10.1, 15.422], [3.332, 9.28, 21.866], [9.132, 6.217, 15.461], [-0.205, 5.753, 19.539], [9.941, 7.615, 19.324], [7.082, 4.95, 17.799], [3.47, 6.415, 19.539], [10.265, 5.782, 13.192], [6.836, 9.274, 21.868], [3.33, 6.552, 22.07], [3.72, 10.687, 17.898], [3.334, 1.306, 22.062], [5.081, 5.44, 22.36], [1.583, 4.065, 23.83], [6.932, 2.478, 19.281], [7.134, 10.897, 17.66], [2.481, 2.844, 17.683], [-0.171, 8.027, 23.452], [3.806, 7.99, 15.71], [2.24, 7.3, 16.711], [8.58, 1.619, 23.876], [0.523, 8.263, 16.411], [6.833, 6.552, 22.069], [1.578, 5.438, 22.359], [3.333, 4.028, 21.873], [2.909, 3.12, 19.831], [3.255, 6.346, 13.604], [8.669, 8.341, 15.309], [8.501, 3.721, 9.867], [10.373, 4.059, 15.266], [1.528, 6.123, 15.109], [3.287, 5.834, 17.648], [5.039, 2.266, 16.842], [4.684, 4.418, 16.814], [5.83, 5.159, 14.099], [6.929, 1.272, 15.347], [10.19, 2.082, 13.754], [4.332, 3.317, 12.22]]}, "run_times": ["melt and quench of 2 cells with the learned potential PET-MAD, 64 runs (157 atoms): 2,708 to 5,599 s each on 4 vCPUs (AMD EPYC, Intel Xeon).", "r²SCAN relaxation, 125 runs (157 atoms): 108 to 845 s each on 16 vCPUs (AMD EPYC, Intel Xeon).", "HSE06 single point, 4 runs (157 atoms): 424 to 968 s each on 16 vCPUs (AMD EPYC, Intel Xeon)."]}